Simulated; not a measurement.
{"formula": "SrCuScSe2S", "space_group": "Cmcm", "property": "point defect", "of": {"defect": "Se vacancy"}, "method": {"name": "r²SCAN supercell at one k-point, searched from several starting structures in PBEsol, corrected for its size, and set against HSE06's band edges", "program": "VASP 6.6.1, with our DFT code for the band edges and the permittivity, and pydefect 0.10.1 for the correction", "known_error": "Seven anion vacancies' levels were 0.6 eV from measured ones on average; formation energies were 0.5 eV off for Schottky and Frenkel pairs, nearly all in halides, and a like calculation of neutral oxygen vacancies was 0.8 eV off."}, "notes": ["Charges from +2 to 0 were calculated, in a supercell of 60 atoms whose images lie 9.9 Å apart. There, at one mean-value k-point, away from Γ, VASP relaxed six defect structures with PBEsol, and then, with r²SCAN, the best at each charge that the defect held. A relaxation stops, often at its first step in the second functional, once it is predicted to gain under 4 meV more in the first or 8 meV in the second, and that gain is counted. One that runs out of steps may have up to 50 meV left. The size correction (after Kumagai and Oba) uses a static permittivity of 14 to 21 by axis.", "The remaining notes are on the crystal's structure and ground state.", "r²SCAN puts Cu's and Ag's filled d levels too high, so such a compound's gap is typically 0.6 to 1.1 eV too narrow, and can close."], "caution": "Some of these results are doubtful; see the notes after them.", "structure": {"cell": {"a": 3.935, "b": 13.292, "c": 9.914}, "sites": [["Sr", "4c", 0, 0.2606, 0.25], ["Cu", "4c", 0, 0.5253, 0.25], ["Sc", "4a", 0, 0, 0], ["Se", "8f", 0, 0.3635, 0.5564], ["S", "4c", 0, 0.9319, 0.25]], "relaxed_in": "r²SCAN", "starting_structure": "a calculated one from the Open Quantum Materials Database"}, "values": {"host_band_gap_eV": 1.62, "stable_charges": [2, 1, 0], "further_charges_may_be_stable": true, "transition_levels": [{"charges": "+2/+1", "above_valence_band_eV": 0.94, "below_conduction_band_eV": 0.68}, {"charges": "+1/0", "above_valence_band_eV": 1.02, "below_conduction_band_eV": 0.59}], "formation_energy_with_fermi_level_at_valence_band_top_eV": {"+2": 0.8, "+1": 1.74, "0": 2.76}, "formation_energy_with_fermi_level_in_mid_gap_eV": 2.42, "growth_for_these_energies": {"favours_the_defect": "most", "chemical_potentials_from_elements_at_0_K_eV": {"Se": -0.9}, "in_equilibrium_with": ["elemental Cu", "solid SrSe from the Materials Project", "solid SrSc₂S₄ from the Materials Project", "solid SrSc₂Se₄ (structure by analogy)"]}, "opposite_growth": {"chemical_potentials_from_elements_at_0_K_eV": {"Se": 0.0}, "in_equilibrium_with": ["elemental Se"], "adds_to_formation_energy_eV": 0.9}, "unpaired_electrons": {"+2": 0, "+1": 1, "0": 0}, "capture_of_a_carrier": {"charge_before": 1, "captures": "hole", "zero_phonon_line_eV": 0.94, "relaxation_energy_eV": 0.63, "mean_phonon_energy_meV": 20, "huang_rhys_factor": 31.7, "classical_barrier_to_nonradiative_capture_eV": 0.04, "emission_peak_if_radiative_eV": null, "emission_width_at_300_K_eV": null}}, "ground_state": {"method": "r²SCAN", "program": "our DFT code", "energy_above_hull_meV_per_atom": 0, "magnetic_order": "none"}, "notes_on_the_results": {"notes": ["Aligned by the mean electrostatic potential, HSE06's valence-band top lies 0.49 eV below r²SCAN's, and its conduction-band bottom 0.15 eV above r²SCAN's, whose gap is 0.98 eV with the supercell's settings. Unless it is said below, a deep level stays put while those edges move, so its depth changes by that edge's shift.", "At a charge of +2, its nearest Cu (at first 2.42 Å away) moves about 0.5 Å outwards, and its 2 nearest Sc (at first 2.73 Å away) move about 0.3 Å outwards. At a charge of +1, with one unpaired electron and 62% of the atoms' spin on two Sc and one Cu, its nearest Cu (at first 2.42 Å away) moves about 0.1 Å inwards, and its 2 nearest Sc (at first 2.73 Å away) move about 0.15 Å outwards. At a charge of 0, its nearest Cu (at first 2.42 Å away) moves about 0.6 Å inwards, and its 2 nearest Sc (at first 2.73 Å away) move by under 0.05 Å on average.", "At a charge of +1 the defect can capture a hole from the valence-band top, which frees 0.94 eV. The atoms then move, by 5.7 amu^½ Å in mass-weighted distance, and give 0.63 eV to phonons, so the emission peaks at 0.30 eV. Of that relaxation, 0.13 eV is the correction for the cell's size, mostly for the ions' polarisation beyond it. The motion and its forces are only those within the cell. By the forces that set off that motion, the phonons' mean energy is 20 meV, and so the Huang–Rhys factor is 32. That makes the band 0.26 eV wide at half its height in the cold, and 0.44 eV at 300 K. The two states' parabolas cross 0.04 eV up, which is the classical barrier to capture without light. Any error in HSE06's gap passes into these energies. Stiff modes rule the phonons' mean energy, so the Huang–Rhys factor is a lower bound. By these energies so much of what the capture frees goes to phonons that it would hardly give light, so its peak and width are only for information. In our tests in GaN, this method's emission peaks were 0.15 to 0.9 eV too low.", "No run was made at a negative charge, since the search stops where PBEsol shows no level of the defect's own for more electrons, so such a state isn't ruled out.", "The charge +1 is stable by only 0.04 eV, which is within this method's error, so it may not be stable at all."]}, "run_times": {"this_property": ["Our DFT code, r²SCAN single point (12 atoms, 48 k-points): 14 s on 4 vCPUs (Intel Xeon).", "Our DFT code, HSE06 single point with band energies (12 atoms, 81 k-points, bands at 1 k-point): 94 s on 16 vCPUs (AMD EPYC).", "Our DFT code, r²SCAN single point with band energies (12 atoms, 96 k-points, bands at 4 k-points): 33 s on 4 vCPUs (Intel Xeon).", "Our DFT code, r²SCAN DFPT Γ-point phonons, permittivity and Born charges with their ground state (12 atoms, 96 k-points, further k-points of its own for the field's response): 53 s on 16 vCPUs (AMD EPYC).", "pydefect, finite-size charge corrections, 8 runs: 2 to 3 s each on 4 vCPUs (AMD EPYC), summing to 19 s.", "Its runs, timed or not, include those on the perfect crystal, and any on an element, but not those behind its hull of competing phases."]}}